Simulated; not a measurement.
{"formula": "BaGe2P2", "space_group": "P4_2mc", "property": "point defect", "of": {"defect": "interstitial H"}, "method": {"name": "HSE06 supercell at one k-point, with the atoms held where r²SCAN left them after a search in PBEsol, and corrected for its size", "program": "VASP 6.6.1, with our DFT code for the band gap and the permittivities, and pydefect 0.10.1 for the correction", "known_error": "Hydrogen's levels were 0.09 eV from measured ones on average in eight semiconductors."}, "notes": ["Charges from +3 to −1 were calculated, in a supercell of 60 atoms whose images lie 10.8 Å apart. There, at one mean-value k-point, away from Γ, VASP relaxed 16 defect structures with PBEsol, and then, with r²SCAN, the best at each charge that the defect held. A relaxation stops, often at its first step in the second functional, once it is predicted to gain under 4 meV more in the first or 8 meV in the second, and that gain is counted. One that runs out of steps may have up to 50 meV left. The size correction (after Kumagai and Oba) uses a static permittivity of 16.9 to 19.1 by axis.", "Only its likeliest places were calculated, so a lower one may have been missed. Only the nearest neighbours are listed, so longer bonds may be left out."], "values": {"host_band_gap_eV": 1.25, "stable_charges": [1, -1], "transition_levels": [{"charges": "+1/-1", "above_valence_band_eV": 1.0, "below_conduction_band_eV": 0.26}]}, "structure": {"cell": {"a": 7.66, "c": 8.54}, "sites": [["Ba", "2a", 0, 0, 0], ["Ba", "2c", 0, 0.5, 0.0287], ["Ge", "4e", 0.1666, 0.5, 0.6174], ["Ge", "4e", 0.3321, 0.5, 0.369], ["P", "8f", 0.2349, 0.2503, 0.7588]], "relaxed_in": "r²SCAN", "starting_structure": "a measured one from the Crystallography Open Database"}, "ground_state": {"method": "r²SCAN", "program": "our DFT code", "energy_above_hull_meV_per_atom": 0, "magnetic_order": "none"}, "notes_on_the_results": {"notes": ["VASP then ran HSE06 on three of the defect's structures and on the perfect cell, with the atoms held. Those are the states that were stable in r²SCAN or might become so, and the hybrid hasn't tested any other charge. The valence-band top is the perfect cell's highest level, moved by r²SCAN's step from its k-point to the true top, and the gap of 1.3 eV is HSE06's by our DFT code.", "As the Fermi level rises through the gap, the defect's charge goes from +1 to −1. (+1/−1) lies 1.00 eV above the valence-band top and 0.26 eV below the conduction-band bottom. It takes more than one electron at once (negative U), and there the charge 0 lies 0.25 eV higher by a hydrogen-like estimate.", "Counting from the valence-band top, the study from r²SCAN's energies, in the same gap, has (+1/−1) at 0.94 eV.", "At a charge of +1, it has 1 P at 1.40 Å. At a charge of −1, it has 1 Ge at 1.62 Å, and one Ge atom has moved 0.7 Å towards it.", "The remaining notes are on the crystal's structure and ground state.", "At its size, the gap in r²SCAN is typically 20 to 40% too narrow, by our tests, and can be under half the real one."]}, "run_times": {"this_property": ["Our DFT code, r²SCAN single point (20 atoms, 3×3×3 k-mesh): 14 s on 4 vCPUs (AMD EPYC).", "Our DFT code, HSE06 single point with band energies (20 atoms, 32 k-points, bands at 2 k-points): 2.1 min on 32 vCPUs (AMD EPYC).", "Our DFT code, r²SCAN single point with band energies (20 atoms, 54 k-points, bands at 4 k-points): 35 s on 4 vCPUs (AMD EPYC).", "Our DFT code, r²SCAN DFPT Γ-point phonons, permittivity and Born charges with their ground state (20 atoms, 48 k-points, 192-point k-mesh for the density and further k-points of its own for the field's response): 12 min on 4 vCPUs (Intel Xeon 6975P-C).", "pydefect, finite-size charge corrections, 18 runs: 2 to 5 s each on 4 vCPUs, summing to 52 s.", "Its runs, timed or not, include those on the perfect crystal, and the semilocal search for the defect's structures."]}}